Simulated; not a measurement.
{"formula": "TiAu4Zn5", "space_group": "P4/mmm", "property": "optical response and colour of a metal", "method": {"name": "r²SCAN", "program": "dft", "known_error": "In our tests on 21 metals, its reflectance near 633 nm missed the measured one by 4 percentage points in the median, but by 19 to 28 in copper, TiN and AuAl₂, and in an earlier test by 38 in VN."}, "notes": ["The spectrum is that of independent particles, without local fields or spin–orbit coupling. The free electrons' damping isn't calculated, but taken as 0.1 eV. The transitions between bands are smeared by 0.1 eV, and their lifetimes, which would smooth peaks and dips, are left out.", "A reflectance is a flat surface's at normal incidence, and the colour is that of its mirror reflection in daylight. They and ε are means over polarisations. The film is free-standing and has that mean ε, and the sunlight is AM1.5G. The sphere is far smaller than the wavelength, and a value for a range is a mean over photon energy.", "r²SCAN puts the filled d bands of Au too high, so any transitions from them begin too low, in a true metal by some tenths of an eV. These are the figures of the magnetic order that is given, and can change much with that order. The plasma energy and colour can be far off if the moments are false.", "The lowest plasmon is taken as the first energy at which ε₁ rises through zero with an ε₂ under 2, or under 5 if that zero is sharp. The strongest peak of energy loss can lie far higher. Over 8 eV ε₁ often grazes zero, so the plasmon can be many eV wide, and another zero could have counted. Its energy hasn't been tested against measurement.", "The remaining notes are on the crystal's structure and ground state.", "r²SCAN can give a metal moments that are too large, or that the real one lacks, and can choose the wrong order."], "structure": {"cell": {"a": 3.017, "c": 17.161}, "sites": [["Ti", "1a", 0, 0, 0], ["Au", "2g", 0, 0, 0.2009], ["Au", "2g", 0, 0, 0.4005], ["Zn", "1d", 0.5, 0.5, 0.5], ["Zn", "2h", 0.5, 0.5, 0.1037], ["Zn", "2h", 0.5, 0.5, 0.3002]], "relaxed_in": "r²SCAN", "starting_structure": "a calculated one from the Alexandria database"}, "values": {"unscreened_plasma_energy_of_free_electrons_eV": 6.09, "least_unscreened_plasma_energy_over_polarisations_eV": 4.89, "polarisation_of_plasmon_and_onset": "across c", "lowest_plasmon_eV": 12.1, "interband_onset_eV": null, "reflectance_percent": {"450 nm": 64, "550 nm": 63, "633 nm": 64, "650 nm": 65}, "permittivity_at_633_nm": {"ε1": -9.7, "ε2": 18}, "interband_ε2": {"0.5 eV": 105, "0.75 eV": 60, "1 eV": 42, "1.25 eV": 29, "1.5 eV": 20, "2 eV": 17, "3 eV": 11, "5 eV": 5.5}, "plasmonic_quality_−ε1/ε2_at_633_nm": 0.55, "colour_CIELAB": {"L*": 84, "a*": 0, "b*": 0, "C*": 0}, "sunlight_absorbed_by_an_opaque_piece_percent": 28, "daylight_through_a_10_nm_film_percent": 22, "width_of_hyperbolic_range_eV": 0.0, "absorption_of_a_small_sphere_in_water_um2_per_um3": {"400 to 700 nm": 16, "700 to 1350 nm": 3.5}, "mean_interband_ε2_from_800_to_2500_nm": 46}, "ground_state": {"method": "r²SCAN", "program": "dft", "energy_above_hull_meV_per_atom": 52, "magnetic_order": "ferromagnetic"}, "notes_on_the_results": {"notes": ["The free electrons' plasma energy is 6.09 eV (6.6 across c and 4.9 along c). The plasmon is given for light polarised across c, where the crystal conducts best. With the transitions between bands, the lowest plasmon lies at 12.10 eV, where that polarisation's ε₁ rises through zero and ε₂, with the free electrons' part, is 1.7.", "For light polarised across c, the ε₂ of the transitions between bands is already over 1 at 0.3 eV, the lowest energy that is looked at, so no onset is given. A clear window, in which it stays under 1 just above the plasmon, is looked for only where the plasmon lies under 5 eV.", "At 633 nm, depending on the polarisation, it reflects 66% across c and 60% along c, a contrast of 7 points by the unrounded values.", "The absorption of a small sphere of it in water has no strong, clear peak between 0.5 and 5 eV, but rises to 91 μm² per μm³ by 5 eV. The sphere's plasmon needs ε₁ near −3.5 and a small ε₂.", "From 7.85 eV to 8 eV, the highest that is looked at, ε₁ is negative for one polarisation and positive for another. But to count as hyperbolic it has to be larger in size than ε₂ in both, and no such range is 0.05 eV wide. Within that stretch it comes nearest at 7.95 eV, where ε is −0.03 + 3.4i across c and 0.02 + 3.2i along c."]}, "run_times": {"this_property": ["r²SCAN single point with independent-particle optics (10 atoms, 512 k-points, 128-point k-mesh for the optics, 130 bands, k·p interpolation between the k-points, spin-polarised): 3.4 min on 4 vCPUs (Intel Xeon)."]}}